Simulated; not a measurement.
{"formula": "Na3USn2Te6", "space_group": "C2/m", "property": "band gap", "method": {"name": "HSE06, without phonons or spin–orbit coupling", "program": "dft", "known_error": "In our tests HSE06 left no gap in two magnets that are measured to have one of about 1 eV or more."}, "notes": ["The calculation keeps the crystal's symmetry, so it could miss a gap that needs orbitals or charges to order, or atoms to pair.", "The remaining notes are on the crystal's structure and ground state.", "A partly filled 5f shell has several states in r²SCAN, and a calculation can end in one that is up to 0.1 eV per atom above the lowest, with another gap and another ranking of the magnetic orders.", "The ground state's moments on uranium are the spins alone, without the orbital moments that spin–orbit coupling brings. The real moments on uranium, and their order, may be quite different, or they may vanish.", "r²SCAN+rVV10 can choose the wrong magnetic order, or give one to a crystal that really has none."], "caution": "Some of these results are doubtful; see the notes after them.", "structure": {"cell": {"a": 7.804, "b": 13.53, "c": 7.691, "beta": 109.81}, "sites": [["Na", "2a", 0, 0, 0], ["Na", "4g", 0, 0.3264, 0], ["U", "2d", 0, 0.5, 0.5], ["Sn", "4h", 0, 0.1652, 0.5], ["Te", "4i", 0.2597, 0, 0.734], ["Te", "8j", 0.2372, 0.3403, 0.7337]], "relaxed_in": "r²SCAN+rVV10", "starting_structure": "a calculated one from the Alexandria database"}, "values": {"band_gap_eV": 0.0}, "ground_state": {"method": "r²SCAN+rVV10", "program": "dft", "energy_above_hull_meV_per_atom": 9, "band_gap_eV": 0.3, "band_gap_with_spin_orbit_eV": 0.33, "magnetic_order": "antiferromagnetic"}, "notes_on_the_results": {"notes": ["HSE06's gap comes out well under the semilocal one, so its electrons may have settled in another state.", "The valence and conduction bands overlap, by at least 0.67 eV.", "HSE06's state is the lower of two that were found with the d or f orbitals filled differently, by 8 meV per atom.", "The remaining notes are on the crystal's structure and ground state.", "The ground state's band edges weren't searched for again with spin–orbit coupling, so its gap with that may be too wide."]}, "run_times": {"this_property": ["HSE06 single point with band energies, 2 runs (24 atoms, 12 k-points, bands at 5 k-points, spin-polarised): 24 to 35 min each on 32 vCPUs.", "PBEsol+U single point, 2 runs (24 atoms, 4 k-points, spin-polarised): 48 to 73 s each on 4 vCPUs.", "PBEsol+U search for the lowest filling of the orbitals (24 atoms, 4 k-points, spin-polarised, light settings): 14 min on 4 vCPUs (Intel Xeon).", "Together these used 32 vCPU-hours."]}}